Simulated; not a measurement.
{"material": "amorphous Al₅₁Ti₄₉ oxide", "family": "amorphous high-κ oxides", "design": {"base": "Al", "second": "Ti", "second_percent": 49, "third": null, "third_percent": 0, "fourth": null, "fourth_percent": 0, "nitrogen": 0}, "nominal_atomic_percent": {"Al": 18.58, "O": 63.57, "Ti": 17.85}, "method": "The learned potential PET-MAD-S 1.6 cooled 6 melts of about 97 atoms (starting temperature 3000 to 3700 K) at 66 to 82 K/ps, with its pressure corrected to DFT's, to 45% of their starting temperature, and then to 300 K in a few ps. r²SCAN+rVV10 then relaxed each glass's atoms and volume at 0 K. Springs kept the hot anions from pairing. So fast a quench leaves more disorder than a real glass has, and the composition may really crystallise or unmix. VASP then calculated the cells in r²SCAN+rVV10 at one k-point, without spin. A cell counts as relaxed if no force is over 0.15 eV/Å. A learned potential proposes how the ions follow a strain or a field, and directions in which it slides are pinned. That can leave one cell's modulus a fifth too high. The moduli are Voigt's averages, an upper bound. Neighbours are counted within 1.32 times the cation's usual distance to its three nearest anions, and their means are over the cations. The mean bond length averages each kind of bond's median. The formation energy is from the elements' crystals and molecules, whose runs had their own cutoff and k-meshes, with no correction. The electrons' responses are plain r²SCAN's. The spectrum is of independent electrons on a finer mesh, with the empty bands raised by HSE06's shift. Tauc's line is fitted where α is 30,000 to 200,000 per cm, and no gap is given where it ends well below the cells' lowest transitions. The index is at 633 nm, from ε∞ in a finite field, with that spectrum's dispersion.", "check_against_measurements": {"summary": "Against measurements on dense films and bulk glasses of oxides and oxynitrides, this method's mean error, and its root-mean-square error in a change, were: density 1% low and 5% (45 cases); Young's modulus 18% low and 21% (29 cases); index 1% high and 3% (34 cases); dielectric constant κ 3% low and 37% (76 cases); Tauc gap 13% low and 23% (31 cases, and 1 with no value). Over amorphous materials of all sorts, they were 1% high and 2% for 50 bond lengths, and 1% high and 13% for 53 coordination numbers. No formation energy or thermal conductivity was compared.", "properties": {"density": {"bar": "met", "least_change_taken_as_resolved": "12%"}, "Young's modulus": {"bar": "missed, with an error in a change of 21% (23% among films), against a bar of 11% and 64% for predicting no change", "least_change_taken_as_resolved": "26%"}, "refractive index": {"bar": "missed, with an error in a change of 4.1% among films, against a bar of 3.5% and 19% for predicting no change", "least_change_taken_as_resolved": "7%"}, "dielectric constant κ": {"bar": "missed, with an error in a change of 37% (45% among films), against a bar of 15% and 90% for predicting no change", "least_change_taken_as_resolved": "57%"}, "Tauc gap": {"bar": "missed, with an error in a change of 23%, against a bar of 9% and 39% for predicting no change", "least_change_taken_as_resolved": "26%"}, "mean bond length": {"bar": "missed, with an error in a change of 2.7% among films, against a bar of 2% and 22% for predicting no change", "least_change_taken_as_resolved": "4%"}, "mean coordination number": {"bar": "missed, with an error in a change of 13% (15% among films), against a bar of 10% and 69% for predicting no change", "least_change_taken_as_resolved": "17%"}}}, "density_g_per_cm3": {"mean": 3.582, "standard_error": 0.05, "cells": 6}, "youngs_modulus_gpa": {"mean": 144.758, "standard_error": 6.372, "cells": 6}, "refractive_index": {"mean": 2.072, "standard_error": 0.022, "cells": 4}, "static_dielectric_constant": {"mean": 16.867, "standard_error": 1.257, "cells": 4}, "tauc_gap_ev": {"mean": 4.143, "standard_error": 0.051, "cells": 4}, "mean_coordination": {"mean": 5.127, "standard_error": 0.069, "cells": 6}, "mean_bond_length_angstrom": {"mean": 1.883, "standard_error": 0.007, "cells": 6}, "formation_energy_ev_per_atom": {"mean": -3.247, "standard_error": 0.004, "cells": 6}, "reuss_lower_bound_on_youngs_modulus_gpa": 136.766, "neighbours": {"Al": {"O": {"number": 4.722, "median_distance_angstrom": 1.825}}, "O": {"Al": {"number": 1.378, "median_distance_angstrom": 1.825}, "Ti": {"number": 1.559, "median_distance_angstrom": 1.935}}, "Ti": {"O": {"number": 5.548, "median_distance_angstrom": 1.935}}}, "spectrum": {"note": "Near and below the gap it includes the defect states that so fast a quench leaves.", "photon_energy_ev": [3.1, 3.6, 4.1, 4.6, 5.1, 5.6, 6.1, 6.6, 7.1], "epsilon_2": [0.0, 0.008, 0.033, 0.511, 2.029, 3.587, 4.252, 4.125, 3.959]}, "notes_on_the_results": {"remarks": ["HSE06's highest filled and lowest empty levels at Γ, which may be a defect's, lie 4.15, 4.28, 3.56, 4.11 eV apart in the cells. It puts the six levels on each side of the gap 1.25 eV further apart, on average, than r²SCAN does.", "Tauc's line is fitted to the cells' mean r²SCAN spectrum of independent electrons, raised by that much, where α is 30,000 to 200,000 cm⁻¹. α first reaches 10,000 cm⁻¹ at 4.30 eV and 100,000 cm⁻¹ at 4.85 eV.", "The cells' own indices are 2.109, 2.007, 2.083, 2.088, and those cells' mean density is 3.600 g/cm³."]}, "run_times": ["melt and quench on the learned potential PET-MAD-S 1.6, 2 runs (99 atoms): 3,748 to 7,170 s each on 4 vCPUs (AMD EPYC, Intel Xeon).", "r²SCAN+rVV10 relaxation in VASP, 6 runs (96 to 99 atoms): 324 to 1,462 s each on 16 vCPUs (AMD EPYC, Intel Xeon).", "r²SCAN response to a field in VASP, 4 runs (96 to 99 atoms): 563 to 1,235 s each on 16 vCPUs (AMD EPYC, Intel Xeon).", "r²SCAN+rVV10 force constants in VASP, 4 runs (96 to 99 atoms): 636 to 862 s each on 16 vCPUs (AMD EPYC).", "r²SCAN+rVV10 elastic constants in VASP, 6 runs (96 to 99 atoms): 848 to 2,016 s each on 16 vCPUs (AMD EPYC, Intel Xeon).", "HSE06 levels in VASP, 4 runs (96 to 99 atoms): 120 to 248 s each on 16 vCPUs (AMD EPYC, Intel Xeon).", "r²SCAN optical spectrum in VASP, 4 runs (96 to 99 atoms): 389 to 442 s each on 16 vCPUs (AMD EPYC, Intel Xeon).", "melt and quench on the learned potential PET-MAD-S 1.6 (with VASP's single points, to correct its pressure), 4 runs (96 atoms): 6,416 to 6,607 s each on 4 vCPUs (AMD EPYC)."]}